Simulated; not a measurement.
{"formula": "Fe8Al2Si", "space_group": "C2/m", "property": "plasma frequency and Fermi velocity", "method": {"name": "r²SCAN", "program": "The DFT code and BoltzTraP2 26.3.1", "known_error": "In our tests on 28 metals, its plasma frequencies missed the measured ones by 13% in the median and were mostly too high, most of all in the magnets Fe and FeSn, at 1.7 and 2.6 times the measured."}, "notes": ["BoltzTraP2 interpolated the bands from 11776 irreducible k-points. The sums over the Fermi surface are at 300 K, without spin–orbit coupling. The plasma frequency is Drude's, unscreened. All electrons are taken to have one mean free path λ, which isn't calculated. Correlations that make electrons heavier are left out.", "These are the figures of the magnetic order that is given, and can change much with that order.", "The remaining notes are on the crystal's structure and ground state.", "r²SCAN puts the magnetic metals Cr, Fe and Co too low in energy beside many of their compounds, so one that has been made can seem unstable, most of all where that element is among its competing phases.", "r²SCAN can give a metal moments that are too large, or that the real one lacks, and can choose the wrong order."], "structure": {"cell": {"a": 11.955, "b": 4.052, "c": 6.144, "beta": 117.67}, "sites": [["Fe", "4i", 0.0858, 0, 0.4488], ["Fe", "4i", 0.1803, 0, 0.8983], ["Fe", "4i", 0.3632, 0, 0.8289], ["Fe", "4i", 0.4638, 0, 0.2704], ["Al", "4i", 0.2807, 0, 0.3632], ["Si", "2a", 0, 0, 0]], "relaxed_in": "r²SCAN", "starting_structure": "a calculated one from the Alexandria database"}, "values": {"plasma_frequency_eV": 5.08, "rms_fermi_velocity_1e5_m_per_s": 4.5, "resistivity_times_mean_free_path_1e-16_ohm_m2": 10.9, "lowest_plasma_frequency_eV": 4.83, "highest_plasma_frequency_eV": 5.3, "resistivity_times_mean_free_path_along_best_axis_1e-16_ohm_m2": 9.46, "resistivity_times_mean_free_path_along_worst_axis_1e-16_ohm_m2": 12.7, "spin_polarisation_of_current_percent": 75}, "ground_state": {"method": "r²SCAN", "program": "dft", "energy_above_hull_meV_per_atom": 41, "magnetic_order": "ferromagnetic"}, "notes_on_the_results": {"notes": ["The plasma frequency is 5.30 eV along b, 5.09 at 13° from the normal to the bc plane and 4.83 at 13° from c, with a root mean square of 5.08.", "The resistivity times λ is 9.46 × 10⁻¹⁶ Ω m² along b, 11.2 at 6° from the normal to the bc plane and 12.7 at 6° from c, with a harmonic mean of 10.9.", "The mean plasma frequency is 4.75 eV for the majority spin and 1.80 eV for the minority spin, which add in squares. In these sums the two spins have 0.18 and 0.40 states per eV and atom, with root-mean-square velocities of 7.50 and 1.93 × 10⁵ m/s. With one relaxation time, the current's spin polarisation is 75%, in favour of the majority spin."]}, "run_times": {"this_property": ["r²SCAN single point with band energies, 48 runs (11 atoms, 672 k-points, spin-polarised): from 25 s (bands at 180 k-points) to 41 s (bands at 421 k-points) on 16 vCPUs, summing to 26 min.", "BoltzTraP2, band interpolation and Boltzmann transport, 3 runs (11 atoms, 14 bands): from 15 s (468 irreducible k-points) to 27 s (1,313 irreducible k-points) on 4 vCPUs (AMD EPYC), summing to 59 s.", "BoltzTraP2, band interpolation and Boltzmann transport, 2 runs (11 atoms, 14 bands): 53 s (3,838 irreducible k-points) and 7.1 min (11,776 irreducible k-points) on 32 vCPUs.", "Together these used 11 vCPU-hours."]}}